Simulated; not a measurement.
{"formula": "Cs2AgBiBr6", "space_group": "Fm-3m", "property": "the optical frequencies, with the atoms that move in each", "method": {"name": "lattice dynamics at Γ, starting from the crystal as relaxed in PBE+D3", "program": "our DFT code", "run_in": "PBE+D3", "as_run": ["Our DFT code calculated the vibrations at Γ by perturbation theory in PBE+D3, for the relaxed crystal."], "in_general": "The harmonic frequencies at the zone centre of the primitive cell are calculated in the ground state's own method and magnetic order, for a metal or an insulator. They leave out the longitudinal shift, anharmonicity and the rest of the zone, so they can't show that a crystal is stable. Against 15 or more crystals' measurements, r²SCAN's and HSE06's highest frequency was typically 2 or 3% off, more if soft. Our DFT code gives the force constants, or VASP the forces on displaced atoms, from which our own scripts take them. The scripts impose the crystal's symmetry and the acoustic sum rule, and find the modes."}, "notes": ["Our DFT code calculated the vibrations at Γ by perturbation theory in PBE+D3, for the relaxed crystal."], "caution": "Some of these results are doubtful; see the notes after them.", "structure": {"cell": {"a": 11.305}, "sites": [["Cs", "8c", 0.25, 0.25, 0.25], ["Ag", "4a", 0, 0, 0], ["Bi", "4b", 0.5, 0.5, 0.5], ["Br", "24e", 0.2473, 0, 0]], "relaxed_in": "PBE+D3", "starting_structure": "a calculated one from the Materials Project"}, "values": {"lowest_optical_vibration_at_Γ_in_cm⁻¹": -19, "highest_vibration_at_Γ_without_the_longitudinal_shift_in_cm⁻¹": 173}, "notes_on_the_results": {"notes": ["Optical vibrations at Γ in cm⁻¹, each with the element that has the largest share of its kinetic energy: 19i (×3, 100% Br), 35 (×3, 99% Cs), 35 (×3, 71% Cs), 40 (×3, 100% Br), 50 (×3, 66% Br), 66 (×3, 99% Br), 97 (×3, 58% Ag), 132 (×2, 100% Br), 142 (×3, 71% Br), 173 (100% Br). In a polar crystal these are the transverse frequencies.", "The lowest frequency is too near zero to tell whether the crystal would distort, since for such a vibration a real one under 20 cm⁻¹ can't be told from an imaginary one.", "With an imaginary vibration, no element's frequency in step with its copies is given, nor the root mean square of all."], "on_the_method": {"caveats": ["The lowest frequency is too near zero to tell whether the crystal would distort, since for such a vibration a real one under 20 cm⁻¹ can't be told from an imaginary one."]}}, "run_times": {"this_calculation": ["Our DFT code, PBE+D3 DFPT Γ-point phonons with their ground state (10 atoms, 4×4×4 k-mesh): 40 s on 16 vCPUs (AMD EPYC)."]}}